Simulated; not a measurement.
{"formula": "KCuZrSe3", "space_group": "Cmcm", "property": "point defect", "of": {"defect": "F on Se's site", "site": ["Se", "8f", 0, 0.3765, 0.5541]}, "method": {"name": "r²SCAN supercell at one k-point, searched from several starting structures in PBEsol, corrected for its size, and set against HSE06's band edges", "program": "VASP 6.6.1, with our DFT code for the band edges and the permittivity, and pydefect 0.10.1 for the correction"}, "notes": ["F₂ is taken as no richer than at 1000 K and 1 bar, and all else is at 0 K.", "Only the nearest neighbours are listed, so longer bonds may be left out.", "The remaining notes are on the crystal's structure and ground state.", "r²SCAN puts Cu's and Ag's filled d levels too high, so such a compound's gap is typically 0.6 to 1.1 eV too narrow, and can close."], "caution": "Some of these results are doubtful; see the notes after them.", "structure": {"cell": {"a": 3.898, "b": 14.682, "c": 10.206}, "sites": [["K", "4c", 0, 0.2519, 0.25], ["Cu", "4c", 0, 0.5328, 0.25], ["Zr", "4a", 0, 0, 0], ["Se", "4c", 0, 0.9328, 0.25], ["Se", "8f", 0, 0.3765, 0.5541]], "relaxed_in": "r²SCAN", "starting_structure": "a calculated one from the Materials Project"}, "values": {"host_band_gap_eV": 1.01, "stable_charges": [1, 0], "further_charges_may_be_stable": true, "transition_levels": [{"charges": "+1/0", "above_valence_band_eV": null, "below_conduction_band_eV": null}], "formation_energy_with_fermi_level_at_valence_band_top_eV": {"+1": 0.53, "0": null}, "formation_energy_with_fermi_level_in_mid_gap_eV": 1.04, "growth_for_these_energies": {"favours_the_defect": "most", "chemical_potentials_from_elements_at_0_K_eV": {"F": -4.53, "Se": -1.23}, "in_equilibrium_with": ["elemental Cu", "solid KZrSe₂F from Alexandria"]}, "unpaired_electrons": {"+1": 0, "0": 1}}, "ground_state": {"method": "r²SCAN", "program": "our DFT code", "energy_above_hull_meV_per_atom": 0, "magnetic_order": "none"}, "notes_on_the_results": {"notes": ["Charges from +1 to −1 were calculated, in a supercell of 60 atoms whose images lie 10.2 Å apart. There, at one mean-value k-point, away from Γ, VASP relaxed eleven defect structures with PBEsol, and then, with r²SCAN, the best at each charge that the defect held. A relaxation stops, often at its first step in the second functional, once it is predicted to gain under 4 meV more in the first or 8 meV in the second, and that gain is counted. One that runs out of steps may have up to 50 meV left. The size correction (after Kumagai and Oba) uses a static permittivity of 8 to 137 by axis, from our DFT code's perturbation theory with r²SCAN. That functional gives this crystal a direct gap of only 0.51 eV, so the permittivity is a rough one, from a coarse k-mesh that avoids the points of high symmetry. Of two sites it is on the one that is lowest at a charge of +1, by 0.09 eV in PBEsol. Its other charges were started only there, and on another site its levels may differ.", "Aligned by the mean electrostatic potential, HSE06's valence-band top lies 0.39 eV below r²SCAN's, and its conduction-band bottom 0.11 eV above r²SCAN's, whose gap is 0.51 eV with the supercell's settings. Unless it is said below, a deep level stays put while those edges move, so its depth changes by that edge's shift.", "It isn't known whether the defect can turn negative.", "At a charge of +1, it has 2 Zr at 2.24 Å, where Se had 1 Cu at 2.40 Å, 2 Zr at 2.72 Å and 2 K at 3.37 Å (of which 2 K are now 4.09 Å away and 1 Cu is now 2.81 Å away), and lies 0.9 Å off the site. At a charge of 0 the defect has the localised electron. 26% of its orbital is on one Zr, with 47% in all on three more Zr, up to 7.5 Å away. The first Zr's 6 bonds to Se, of 2.73 Å, change by between −0.02 and +0.05 Å.", "The following capture's numbers are only for information, and aren't settled, since the energy of one of its two charges isn't. At a charge of 0 the defect can capture a hole from the valence-band top, which frees 0.86 eV. The atoms then move, by 1.9 amu^½ Å in mass-weighted distance, and give 0.24 eV to phonons, so the emission peaks at 0.63 eV. Of that relaxation, 0.16 eV is the correction for the cell's size, mostly for the ions' polarisation beyond it. The motion and its forces are only those within the cell. They relax too little within the cell for the phonons' energy to be told from noise, but by a classical estimate the band is 0.26 eV wide at half its height at 300 K. As it came, that energy is 20 meV, for a Huang–Rhys factor of 11.6, which is only for information. The two states' parabolas cross 0.42 eV up, which is the classical barrier to capture without light. Any error in HSE06's gap passes into these energies.", "At a charge of −1 the extra electrons spread widely from each of the search's usual starting structures that settled in PBEsol, whose conduction band lies too low. So four distorted starting structures were relaxed again at a k-point where that band lies 0.36 eV higher. None gave a settled structure with those electrons localised in the gap. A DX centre isn't ruled out.", "At a charge of 0 the electron is loosely trapped. In our tests such ones came out up to 1.1 eV deeper than in HSE06, so that charge's energy and levels aren't settled.", "These numbers aren't settled, and are only for information. With the Fermi level at the valence-band top, the formation energy came out at 1.40 eV at a charge of 0. A localised carrier's energy is from an orbital of the distorted cell without it, and moves with its band edge from r²SCAN to HSE06. Counted from the valence-band top, the runs put the level (+1/0) at 0.86 eV."], "on_the_method": {"known_error": "Twenty donors' levels were 0.15 eV from measured ones on average, but the seven deeper than 0.1 eV were 0.4 off and the worst 1.4; formation energies were 0.5 eV off for Schottky and Frenkel pairs, nearly all in halides, and a like calculation of neutral oxygen vacancies was 0.8 eV off."}}, "run_times": {"this_property": ["Our DFT code, r²SCAN single point (12 atoms, 48 k-points): 15 s on 4 vCPUs (Intel Xeon Platinum 8488C).", "Our DFT code, HSE06 single point with band energies (12 atoms, 81 k-points, bands at 3 k-points): 5.0 min on 16 vCPUs (Intel Xeon).", "Our DFT code, r²SCAN single point with band energies (12 atoms, 81 k-points, bands at 4 k-points): 9 s on 4 vCPUs (AMD EPYC).", "Our DFT code, r²SCAN DFPT permittivity and Born charges with their ground state (12 atoms, 48 k-points): 2.6 min on 16 vCPUs (AMD EPYC).", "Our DFT code, r²SCAN DFPT Γ-point phonons with their ground state (12 atoms, 48 k-points): 41 min on 16 vCPUs (Intel Xeon).", "pydefect, finite-size charge corrections, 13 runs: 2 to 5 s each on 4 vCPUs (AMD EPYC), summing to 39 s.", "Its runs, timed or not, include those on the perfect crystal, and any on an element, but not those behind its hull of competing phases."]}}